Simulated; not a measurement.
{"formula": "CdGaAsS", "space_group": "R3m", "property": "point defect", "of": {"defect": "S on As's site"}, "method": {"name": "HSE06 supercell at one k-point, with the atoms held where r²SCAN left them after a search in PBEsol, and corrected for its size", "program": "VASP 6.6.1, with our DFT code for the band gap and the permittivities, and pydefect 0.10.1 for the correction"}, "notes": ["Charges from +1 to −1 were calculated, in a supercell of 48 atoms whose images lie 10.8 Å apart. There, at one mean-value k-point, away from Γ, VASP relaxed eleven defect structures with PBEsol, and then, with r²SCAN, the best at each charge that the defect held. A relaxation stops, often at its first step in the second functional, once it is predicted to gain under 4 meV more in the first or 8 meV in the second, and that gain is counted. One that runs out of steps may have up to 50 meV left. The size correction (after Kumagai and Oba) uses a static permittivity of 11.3 to 11.7 by axis.", "Only the nearest neighbours are listed, so longer bonds may be left out.", "A shallow level's depth isn't the hybrid's own, since the model takes its mass and permittivity from the study in r²SCAN."], "caution": "Some of these results are doubtful; see the notes after them.", "structure": {"cell": {"a": 4.05, "c": 20.212}, "sites": [["Cd", "3a", 0, 0, 0], ["Ga", "3a", 0, 0, 0.4996], ["As", "3a", 0, 0, 0.8709], ["S", "3a", 0, 0, 0.3844]], "relaxed_in": "r²SCAN", "starting_structure": "a calculated one, made by putting other elements into a structure from the Materials Project or the Crystallography Open Database and relaxing it with the learned potential PET-OMat"}, "values": {"host_band_gap_eV": 1.39, "stable_charges": [1, 0], "transition_levels": [{"charges": "+1/0", "above_valence_band_eV": 1.39, "below_conduction_band_eV": 0.0, "kind": "shallow donor"}]}, "ground_state": {"method": "r²SCAN", "program": "our DFT code", "energy_above_hull_meV_per_atom": 12, "magnetic_order": "none"}, "notes_on_the_results": {"notes": ["VASP then ran HSE06 on two of the defect's structures and on the perfect cell, with the atoms held. Those are the states that were stable in r²SCAN or might become so, and the hybrid hasn't tested any other charge. The valence-band top is the perfect cell's highest level, moved by r²SCAN's step from its k-point to the true top, and the gap of 1.4 eV is HSE06's by our DFT code.", "As the Fermi level rises through the gap, the defect's charge goes from +1 to 0. (+1/0) is shallow: no deeper state of its electron was found, and a hydrogen-like model with a calculated band mass of 0.094 free-electron masses binds it by under 0.01 eV. No negative state was found to be stable in the gap.", "Counting from the valence-band top, the study from r²SCAN's energies, in the same gap, has (+1/0) shallow, under 0.01 eV from the conduction-band bottom by a hydrogen-like model.", "At a charge of +1, it has 3 Ga at 2.48 Å and 1 Cd at 2.65 Å, where As had 3 Ga at 2.46 Å and 1 Cd at 2.61 Å.", "In HSE06 some of the charge is in a band at a charge of 0, so that state is left out.", "At a charge of −1 the extra electrons spread widely from each of the search's usual starting structures that settled in PBEsol, whose conduction band lies too low. So four distorted starting structures were relaxed again at a k-point where that band lies 0.29 eV higher. The lowest structure that kept those electrons localised was relaxed in r²SCAN at the usual k-point, and kept them there too.", "These further numbers aren't settled. A state at a charge of 0 isn't counted, since some of the charge is in a band. If it is counted, then by HSE06's own states, at +1 and 0, (+1/0) lies 0.74 eV inside the conduction band. The energy of so spread an electron depends on the cell. At its one k-point, the perfect crystal's lowest empty level lies 1.18 eV above the conduction-band bottom, and the electron gains up to 0.11 eV by exchange with itself.", "The remaining notes are on the crystal's structure and ground state.", "At its size, the gap in r²SCAN is typically 20 to 40% too narrow, by our tests, and can be under half the real one."], "on_the_method": {"known_error": "This sort of defect wasn't checked systematically, but donors' levels deeper than 0.1 eV were 0.3 eV from measured ones on average, and anion vacancies' 0.5 eV."}}, "run_times": {"this_property": ["Our DFT code, r²SCAN single point (4 atoms, 108 k-points): 4 s on 4 vCPUs (AMD EPYC 9R45).", "Our DFT code, HSE06 single point with band energies (4 atoms, 196 k-points, bands at 2 k-points): 58 s on 16 vCPUs (Intel Xeon).", "Our DFT code, r²SCAN single point with band energies (4 atoms, 196 k-points, bands at 4 k-points): 4 s on 4 vCPUs (AMD EPYC).", "Our DFT code, r²SCAN DFPT Γ-point phonons, permittivity and Born charges with their ground state (4 atoms, 256 k-points, further k-points of its own for the field's response): 25 s on 16 vCPUs (AMD EPYC).", "pydefect, finite-size charge corrections, 12 runs: 1 to 3 s each on 4 vCPUs, summing to 24 s.", "Its runs, timed or not, include those on the perfect crystal, and the semilocal search for the defect's structures."]}}